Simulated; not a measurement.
{"formula": "TmIn3", "space_group": "Pm-3m", "property": "Bader charges", "method": {"name": "r²SCAN, with Bader's analysis of the density", "program": "our DFT code", "known_error": "In our tests on ten compounds of lanthanides with 4f in the core, our DFT code's charge on the lanthanide was 0.03 to 0.08 e higher than VASP's, and no other element's differed by more."}, "notes": ["A Bader charge is not an oxidation state: in a salt it's usually smaller, and in an alloy it also counts how the atoms share the space.", "Our own script averages the atoms' charges, and gives any maximum of the density on a bond between two like atoms of a non-metal or metalloid to those atoms.", "Electrons between the atoms, as in an electride, count as an atom's unless the density has a maximum there.", "The remaining notes are on the crystal's structure and ground state.", "Tm is calculated as trivalent, with its 4f electrons held in the core, so their moment and levels are left out. Its PAW file is pslibrary's, regenerated with an added f projector that was set by agreement with VASP."], "structure": {"cell": {"a": 4.574}, "sites": [["Tm", "1a", 0, 0, 0], ["In", "3c", 0, 0.5, 0.5]], "relaxed_in": "r²SCAN", "starting_structure": "a measured one from the Crystallography Open Database"}, "values": {"mean_charges_e": {"Tm": 1.38, "In": -0.46}, "mean_basin_volumes_Å3": {"Tm": 17.5, "In": 26.1}}, "ground_state": {"method": "r²SCAN", "program": "our DFT code", "energy_above_hull_meV_per_atom": 0, "magnetic_order_without_4f_moments": "none"}, "run_times": {"this_property": ["Our DFT code, r²SCAN single point with Bader charges (4 atoms, 2,916 k-points): 11 s on 4 vCPUs (AMD EPYC)."]}}